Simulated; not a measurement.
{"formula": "MnO", "space_group": "R-3m", "property": "the optical frequencies, with the atoms that move in each", "method": {"name": "lattice dynamics at Γ, starting from the crystal as relaxed in optB88-vdW", "program": "VASP 6.6.1", "run_in": "optB88-vdW", "as_run": ["VASP calculated the vibrations at Γ from displacements in optB88-vdW, for the relaxed crystal, in its magnetic order."], "in_general": "The harmonic frequencies at the zone centre of the primitive cell are calculated in the ground state's own method and magnetic order, for a metal or an insulator. They leave out the longitudinal shift, anharmonicity and the rest of the zone, so they can't show that a crystal is stable. Against 15 or more crystals' measurements, r²SCAN's and HSE06's highest frequency was typically 2 or 3% off, more if soft. Our DFT code gives the force constants, or VASP the forces on displaced atoms, from which our own scripts take them. The scripts impose the crystal's symmetry and the acoustic sum rule, and find the modes."}, "notes": ["VASP calculated the vibrations at Γ from displacements in optB88-vdW, for the relaxed crystal, in its magnetic order."], "structure": {"cell": {"a": 3.169, "c": 7.419}, "sites": [["Mn", "3a", 0, 0, 0], ["O", "3b", 0, 0, 0.5]], "relaxed_in": "optB88-vdW", "starting_structure": "a measured one from the Crystallography Open Database"}, "values": {"lowest_optical_vibration_at_Γ_in_cm⁻¹": 108, "highest_vibration_at_Γ_without_the_longitudinal_shift_in_cm⁻¹": 273}, "notes_on_the_results": {"notes": ["Optical vibrations at Γ in cm⁻¹, each with the element that has the largest share of its kinetic energy: 108 (×2, 77% O), 273 (77% O). In a polar crystal these are the transverse frequencies.", "Each element's frequency in cm⁻¹, if one of its atoms moved in every primitive cell, all in step, with the other atoms held, as a root mean square over sites and directions: Mn 86 and O 159. That leaves out the forces between an atom and its own copies, the nearest 3.1 Å away, so an atom that moved alone could be far faster. The root mean square of all the frequencies at Γ, with the three acoustic ones as zero, is 128 cm⁻¹."]}, "run_times": {"this_calculation": ["VASP, optB88-vdW forces in one displaced cell for Γ phonons, 2 runs (4 atoms, 500 k-points, spin-polarised): 2.6 to 3.5 min each on 16 vCPUs."]}}